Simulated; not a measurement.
{"series": "Cr adatoms on faces of Ni", "what_changes": "the face", "about": "These values are gathered from the members' own records, and the series may have further members that aren't given here. A pair of members is compared in the methods that have both. The methods disagree on it if two put it in opposite orders, each by more than any stated margin, and it's otherwise too close to tell if one is within that margin. Signs are counted likewise. A percentage is null where the mean size is within the margin. Agreement between methods doesn't show that they're right.", "quantities": [{"quantity": "barrier for hopping, in the easiest direction, in eV", "methods_and_checks": ["Plane-wave PAW in the DFT code. Sites and paths were searched on a learned potential that was corrected to each member's first method, and were converged in every semilocal one, while any hybrid's values are single points. A barrier for hopping is the highest saddle on the lowest route that was found from the adatom's lowest site to a copy of it, less that site's energy. On flat faces, mostly of metals, r²SCAN+rVV10's barriers have a median error of 26% against 87 measurements, which misses our mark of 20%."], "members": [{"member": "Ni(100)", "RPBE": 0.424, "r²SCAN+rVV10": 0.403}, {"member": "Ni(111)", "RPBE": 0.036, "r²SCAN+rVV10": 0.045}], "agreement": {"margin": 0.02, "r²SCAN+rVV10 against RPBE": {"on_each_member's_sign": {"agree": 2, "disagree": 0}, "on_each_pair's_order": {"agree": 1, "disagree": 0}, "mean_difference": -0.006, "mean_absolute_difference_as_percent_of_the_mean_size": 6.5, "mean_absolute_difference_in_changes_between_members_as_percent_of_their_mean_size": 7.7}}}, {"quantity": "adsorption energy, in eV", "methods_and_checks": ["Plane-wave PAW in the DFT code. Sites and paths were searched on a learned potential that was corrected to each member's first method, and were converged in every semilocal one, while any hybrid's values are single points. An adsorption energy is from the clean slab and the free atom, and is negative where the atom binds. Against 26 measured adsorption energies of metal atoms, nearly all on metals, r²SCAN+rVV10's median error is 26% (0.53 eV; always guessing the measured median gives 15%), and it binds too strongly in 21. That misses our mark of 10%."], "members": [{"member": "Ni(100)", "RPBE": -2.596, "r²SCAN+rVV10": -3.031}, {"member": "Ni(111)", "RPBE": -2.359, "r²SCAN+rVV10": -2.769}], "agreement": {"margin": 0.02, "r²SCAN+rVV10 against RPBE": {"on_each_member's_sign": {"agree": 2, "disagree": 0}, "on_each_pair's_order": {"agree": 1, "disagree": 0}, "mean_difference": -0.423, "mean_absolute_difference_as_percent_of_the_mean_size": 17.1, "mean_absolute_difference_in_changes_between_members_as_percent_of_their_mean_size": 10.5}}}]}